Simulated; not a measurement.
{"formula": "LaRh5P2", "space_group": "Immm", "property": "electron–phonon coupling and superconductivity", "method": {"name": "An attempt at harmonic phonons and their coupling to the electrons by linear response in r²SCAN, without spin–orbit coupling", "program": "dft", "known_error": "In our tests, several metals that have been made had an imaginary phonon in PBEsol, and of the 48 that didn't, three had one in r²SCAN."}, "structure": {"cell": {"a": 3.934, "b": 6.731, "c": 9.495}, "sites": [["La", "2a", 0, 0, 0], ["Rh", "2d", 0.5, 0, 0.5], ["Rh", "8l", 0, 0.1999, 0.3482], ["P", "4j", 0.5, 0, 0.2618]], "relaxed_in": "r²SCAN", "starting_structure": "a calculated one from the Alexandria database"}, "values": {"electron_phonon_coupling_lambda": null, "superconducting_temperature_K": null}, "ground_state": {"method": "r²SCAN", "program": "dft", "energy_above_hull_meV_per_atom": 1, "magnetic_order": "none"}, "notes_on_the_results": {"notes": ["No value is given. In r²SCAN it has an imaginary harmonic phonon, of 3.0i meV at q = (0, 0, 1) in the reciprocal axes of the cell that is given. The crystal may distort, or be held by its atoms' own motion, or the functional may be wrong. A mode this small can also come from too few k-points. In that phonon, Rh has 89% of the atoms' mean square displacement. That displacement is 89% along b and 11% along c. Of the mean square motion between Rh and its nearest neighbours (P), 4% is along the bonds and the rest across them."]}, "run_times": {"this_property": ["r²SCAN single point, 2 runs (8 atoms): 7 s (72 k-points) and 24 s (720 k-points) on 4 vCPUs (Intel Xeon).", "r²SCAN relaxation (8 atoms, 288 k-points, 4 steps): 10 s on 16 vCPUs (Intel Xeon).", "r²SCAN DFPT electron–phonon coupling with its ground state, Boltzmann resistivity and Eliashberg equations, stopped early after an imaginary phonon (8 atoms, 324 k-points, 12-point q-mesh): 2.7 min on 60 vCPUs (Intel Xeon).", "Together these used 2.8 vCPU-hours."]}}